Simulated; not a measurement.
{"formula": "Ni3Pt2", "space_group": "Pm", "property": "relaxed structure and formation energy", "method": {"name": "r²SCAN", "program": "dft", "known_error": "On magnetic metals in our tests, it missed measured formation enthalpies by 0.08 eV per atom and volumes by 2% on average. Its competing phases and elements may have used any of our builds. Put on one zero, their energies agreed within 0.13 meV per atom in nine of ten, but about one magnetic run in fifty ended in another state."}, "notes": ["A learned potential took the relaxation's first steps, and DFT finished it. No distortion of lower symmetry was looked for, except any that an order of spins or orbitals brings, so the crystal may be unstable against one.", "The values with spin–orbit coupling rest on a further run, with no atom moved and the spins started along c. All the others leave it out.", "The hull is built from a list of measured and predicted phases of these elements, in the same method. Most of those were relaxed by a learned potential and then loosely by DFT, which in a few left the potential's cell as it was.", "In our tests the cohesive energies of 22 transition metals missed by 0.4 eV per atom on average, and a compound carries its elements' errors in proportion.", "The states at the Fermi level are averaged over about 0.1 eV.", "A label such as Ni1 counts that element's sites, in the structure's order.", "The formation energy is relative to ferromagnetic fcc Ni and fcc Pt.", "r²SCAN can give a metal moments that are too large, or that the real one lacks, and can choose the wrong order."], "values": {"formation_energy_eV_per_atom": -0.08, "energy_above_hull_meV_per_atom": 35, "cohesive_energy_eV_per_atom": 5.14, "band_gap_eV": 0.0, "states_at_fermi_level_per_eV_per_atom": 0.7, "unenhanced_sommerfeld_coefficient_mJ_per_K2_per_mol_of_atoms": 1.65, "density_g_per_cm3": 14.71, "volume_Å3_per_atom": 12.78, "magnetic_order": "ferromagnetic", "kind_of_order_is_decided_in_this_method": true, "net_moment_μB_per_formula_unit": 3.22, "formation_energy_with_spin_orbit_eV_per_atom": -0.072, "band_gap_with_spin_orbit_eV": 0.0, "states_at_fermi_level_with_spin_orbit_per_eV_per_atom": 0.76, "dimensions_of_bonding": 3, "is_polar": true, "nearest_neighbours_Å": {"Ni–Ni": 2.46, "Ni–Pt": 2.53}, "neighbours": {"Ni1 and Ni5": "8 Ni at 2.46 to 2.87 Å and 4 Pt at 2.53 to 2.72 Å [cuboctahedron]", "Ni2": "7 Ni at 2.50 to 2.78 Å and 5 Pt (2 at 2.54, 1 at 2.58 and 2 at 2.59 Å) [cuboctahedron]", "Ni3": "7 Ni at 2.46 to 2.68 Å and 5 Pt (2 at 2.65, 2 at 2.67 and 1 at 2.77 Å) [cuboctahedron]", "Ni4": "6 Ni at 2.50 to 2.87 Å and 6 Pt (2 at 2.55, 2 at 2.60 and 2 at 2.66 Å) [cuboctahedron]", "Ni6": "10 Ni at 2.52 to 2.68 Å and 2 Pt at 2.54 and 2.55 Å [cuboctahedron]", "Pt1": "4 Ni (1 at 2.58, 2 at 2.61 and 1 at 2.77 Å) and 8 Pt at 2.68 to 2.80 Å [cuboctahedron]", "Pt2 and Pt4": "7 Ni at 2.53 to 2.67 Å and 5 Pt at 2.68 to 2.84 Å [cuboctahedron]", "Pt3": "8 Ni at 2.55 to 2.72 Å and 4 Pt (2 at 2.68 and 2 at 2.73 Å) [cuboctahedron]"}, "lowest_mixture_of_other_formulas": [{"formula": "NiPt", "space_group": "P4/mmm", "share_of_atoms": 0.6, "formation_energy_eV_per_atom": -0.132, "structure_is_from": "the Materials Project"}, {"formula": "Ni3Pt", "space_group": "Pm-3m", "share_of_atoms": 0.4, "formation_energy_eV_per_atom": -0.09, "structure_is_from": "the Materials Project"}], "energy_above_that_mixture_meV_per_atom": 35}, "structure": {"cell": {"a": 6.352, "b": 2.677, "c": 7.752, "beta": 104.13}, "sites": [["Ni", "1a", 0, 0, 0], ["Ni", "1a", 0.1817, 0, 0.6006], ["Ni", "1a", 0.3744, 0, 0.1835], ["Ni", "1a", 0.5627, 0, 0.7862], ["Ni", "1b", 0.0916, 0.5, 0.2758], ["Ni", "1b", 0.2815, 0.5, 0.8949], ["Pt", "1a", 0.7987, 0, 0.3882], ["Pt", "1b", 0.4622, 0.5, 0.4903], ["Pt", "1b", 0.6766, 0.5, 0.0732], ["Pt", "1b", 0.8905, 0.5, 0.7105]], "relaxed_in": "r²SCAN", "before_relaxation": {"source": "a calculated one from the Alexandria database", "space_group": "Pm", "cell": {"a": 6.403, "b": 2.689, "c": 7.822, "beta": 104.38}, "sites": [["Ni", "1a", 0, 0, 0], ["Ni", "1a", 0.1784, 0, 0.5993], ["Ni", "1a", 0.3748, 0, 0.1819], ["Ni", "1a", 0.5593, 0, 0.7849], ["Ni", "1b", 0.0872, 0.5, 0.279], ["Ni", "1b", 0.2791, 0.5, 0.8941], ["Pt", "1a", 0.7934, 0, 0.3878], ["Pt", "1b", 0.46, 0.5, 0.4873], ["Pt", "1b", 0.6787, 0.5, 0.0726], ["Pt", "1b", 0.885, 0.5, 0.7095]]}}, "notes_on_the_results": {"notes": ["Another structure of this formula, one from Alexandria in space group P-1, lies 4 meV per atom above the crystal, which counts as a tie, and has nearly the same volume."]}, "run_times": {"relaxation_and_ground_state": ["The learned potential PET-OMat, first guess at the structure, which DFT may not use (10 atoms): 11 s on 4 vCPUs (AMD EPYC).", "r²SCAN single point, 2 runs (10 atoms): 30 s (360 k-points, light settings) and 32 s (72 k-points, spin-polarised) on 4 vCPUs (AMD EPYC).", "r²SCAN single point, 51 runs (spin-polarised): from 18 s (10 atoms, 360 k-points, light settings) to 2.2 min (20 atoms, 180 k-points, light settings) on 16 vCPUs, summing to 37 min.", "r²SCAN relaxation, 7 runs (spin-polarised): from 36 s (10 atoms, 280 k-points, 5 steps) to 99 s (20 atoms, 364 k-points, 4 steps) on 16 vCPUs (AMD EPYC), summing to 7.6 min.", "r²SCAN single point with band energies, 2 runs (10 atoms, 728 k-points, spin-polarised): 73 s (bands at 232 k-points) and 75 s (bands at 233 k-points) on 16 vCPUs (AMD EPYC).", "r²SCAN single point with density of states (10 atoms, 144 k-points, 1,152-point k-mesh for the density of states, spin-polarised): 41 s on 16 vCPUs (AMD EPYC).", "r²SCAN+SOC single point with density of states (10 atoms, 144 k-points, 1,152-point k-mesh for the density of states): 2.2 min on 16 vCPUs (AMD EPYC).", "Together these used 13 vCPU-hours."]}}